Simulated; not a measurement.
{"formula": "EuRhGe3", "space_group": "I4mm", "property": "altermagnetism and spin splitting", "method": {"name": "r²SCAN", "program": "dft", "known_error": "Its classing of a given order agreed with a second analysis for all 137 antiferromagnets in our tests, so it is as sure as the calculated order and structure."}, "notes": ["These values belong to the calculated collinear order, which may well not be the real one, and another order would have others.", "In the calculated order, spins are opposed in half of the Eu–Eu pairs at 4.41 Å and in half at 5.91 Å. The real crystal's pattern can be another.", "The remaining notes are on the crystal's structure and ground state.", "r²SCAN puts Eu's filled 4f levels too high, which narrows the gap of a compound of divalent Eu or closes it, and its volume can be 5% too small.", "r²SCAN can choose the wrong magnetic order in a metal."], "values": {"is_altermagnet": false, "largest_spin_moment_within_a_sphere_μB": 6.76}, "structure": {"cell": {"a": 4.408, "c": 10.053}, "sites": [["Eu", "2a", 0, 0, 0], ["Rh", "2a", 0, 0, 0.3462], ["Ge", "2a", 0, 0, 0.5842], ["Ge", "4b", 0, 0.5, 0.2424]], "relaxed_in": "r²SCAN", "starting_structure": "a calculated one from the Materials Project"}, "ground_state": {"method": "r²SCAN", "program": "dft", "energy_above_hull_meV_per_atom": 0, "magnetic_order": "antiferromagnetic"}, "notes_on_the_results": {"notes": ["It isn't an altermagnet, since a translation takes one spin's atoms to the other's, which makes the two spins' bands the same at every k-point. None of the orders that were searched is one."]}}